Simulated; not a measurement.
{"material": "amorphous Al₀.₇Ta₀.₃O₁.₈ on Si", "family": "amorphous insulators on silicon, germanium and other cubic channels", "design": {"channel": "Si", "host": "Al", "guest": "Ta", "share": 0.3, "nitrogen": 0}, "what": "one periodic stack of amorphous Al₀.₇Ta₀.₃O₁.₈ and Si(001), with two interfaces", "formula": "Al31Ta13O95Si88", "method": "A stack is periodic, with two abrupt interfaces on Si(001), and has no native oxide, interlayer, hydrogen or fixed charge. The insulator has just enough extra anions to take the electrons of the faces' cut bonds. The insulator was melted and quenched between the faces by the learned potential PET-MAD, with every mass set to 25 u, under restraints that keep the channel whole, its back bonds free of anions, the anions apart and the film unpolarised. Then r²SCAN relaxed it for up to about eight steps at one k-point, with the channel's inner planes held, and lined up the two sides by the potentials at their atoms. The insulator's edges are medians over 6 cells of the glass alone, which PET-MAD quenched and r²SCAN relaxed. They are from PBE0 with 1/ε∞ of exact exchange, in one snapshot of PET-MAD's zero-point and 300 K vibrations. The channel's edges are HSE06's at r²SCAN's lattice, with the valence edge raised as spin–orbit coupling raises r²SCAN's. The code is our DFT code, but for the channel's lattice and spin–orbit shift and the glass's ε∞, which are VASP's.", "check_against_measurements": {"summary": "This method failed its check, against internal photoemission from one group on 12 channels and photoemission from seven groups on silicon. Between channels, a change in the insulator's conduction edge over the channel's valence edge was 0.68 eV off (root mean square), where 0.5 was allowed and predicting no change gives 0.70. A change of insulator was 0.69 eV off for electrons, against 0.64, and 0.87 for holes, against 0.92. Without silica, both were about twice as far off as predicting no change. Against internal photoemission, the conduction edges of insulators other than silica lay 0.5 eV too low on silicon, on average, and 0.5 eV too high on germanium. Barriers for holes were 0.7 eV too high on average, and Al₂O₃'s and HfO₂'s on silicon 0.9 to 2.3 eV too high. Nine of the alloy channels weren't compared, SiGe among them. The channel's gap, which the barrier for electrons subtracts, is unchecked, as are the density, the permittivity and the bonds.", "properties": {}}, "caveats": ["The potential feels no long-range field, and it sets where the ions near the interface end up, and so the interface's dipole. Melting eight pairs again in r²SCAN moved their mean barriers by up to 0.7 eV, and the standard errors leave that out.", "A stack has a gap if r²SCAN gives it over 0.3 eV at its one k-point. The others are averaged in, and the mean is unsound if they are the majority.", "By our own rule, a cell is partly crystallised if its cations' strongest Bragg peak is over half a perfect crystal's. Glassy ones have 0.15 to 0.4 of it, and some lie between.", "The hybrid's gaps of these glasses can miss those of real films by about 2 eV either way. Silica's is 9.9 eV against a measured 8.9 (Afanas'ev and Stesmans, 2000)."], "why_null": "On silicon, melts by this potential put the conduction edges of Al₂O₃, AlN and ZrO₂ 0.9 to 1.7 eV below those from internal photoemission, so such melts' barriers are left null where the cations are mostly Al or mostly Zr.", "against_photoemission": "This very pair wasn't compared. In the check's Al₂O₃ on Si, the insulator's conduction edge over the channel's valence edge is 1.37 eV below the median of 4 series of measurements (whose values span 0.6 eV), and the barrier for holes is 1.87 eV above the median of 6 series of measurements (whose values span 1.0 eV). This design may miss by another amount.", "this_stack": {"electron_barrier_ev": null, "hole_barrier_ev": null, "r2scan_gap_at_one_k_point_ev": 0.401}, "mean_of_all_stacks": {"electron_barrier_ev": null, "hole_barrier_ev": null, "percent_with_a_gap": 90.0}, "partly_crystallised": false, "strongest_bragg_peak_of_the_cations": 0.232, "mean_atom_of_the_channel_faces": {"bonds_to_insulator_anions": 2.0, "bonds_to_insulator_cations": 0.0, "bonds_along_the_face": 0.0, "share_with_under_four_bonds": 0.0}, "largest_force_left_ev_angstrom": 0.071, "quench_ps": 13.8, "structure_from_learned_potential": {"lattice_angstrom": [[10.88, 0.0, 0.0], [0.0, 10.88, 0.0], [0.0, 0.0, 30.897]], "sites_fractional": [["Si", 0.9776, 0.9841, 0.4418], ["Si", 0.2777, 0.2777, 0.4434], ["Si", 0.9752, 0.47, 0.4357], ["Si", 0.2602, 0.772, 0.4417], ["Si", 0.475, 0.9712, 0.4412], ["Si", 0.7689, 0.2611, 0.4385], ["Si", 0.488, 0.4816, 0.4401], ["Si", 0.7803, 0.7613, 0.4425], ["Si", 0.1301, 0.3704, 0.3966], ["Si", 0.3752, 0.1246, 0.3991], ["Si", 0.1242, 0.881, 0.3971], ["Si", 0.3729, 0.6263, 0.3991], ["Si", 0.625, 0.3708, 0.396], ["Si", 0.8741, 0.1205, 0.395], ["Si", 0.6255, 0.8668, 0.3996], ["Si", 0.8748, 0.6209, 0.3952], ["Si", 0.0017, 0.2472, 0.3524], ["Si", 0.2496, 0.0037, 0.353], ["Si", 0.0019, 0.7506, 0.353], ["Si", 0.2498, 0.5018, 0.3531], ["Si", 0.4988, 0.2463, 0.3528], ["Si", 0.7454, 0.9959, 0.353], ["Si", 0.5001, 0.7468, 0.3535], ["Si", 0.7467, 0.499, 0.3519], ["Si", 0.125, 0.125, 0.3081], ["Si", 0.375, 0.375, 0.3081], ["Si", 0.125, 0.625, 0.3081], ["Si", 0.375, 0.875, 0.3081], ["Si", 0.625, 0.125, 0.3081], ["Si", 0.875, 0.375, 0.3081], ["Si", 0.625, 0.625, 0.3081], ["Si", 0.875, 0.875, 0.3081], ["Si", 0.0, 0.0, 0.2641], ["Si", 0.25, 0.25, 0.2641], ["Si", 0.0, 0.5, 0.2641], ["Si", 0.25, 0.75, 0.2641], ["Si", 0.5, 0.0, 0.2641], ["Si", 0.75, 0.25, 0.2641], ["Si", 0.5, 0.5, 0.2641], ["Si", 0.75, 0.75, 0.2641], ["Si", 0.125, 0.375, 0.2201], ["Si", 0.375, 0.125, 0.2201], ["Si", 0.125, 0.875, 0.2201], ["Si", 0.375, 0.625, 0.2201], ["Si", 0.625, 0.375, 0.2201], ["Si", 0.875, 0.125, 0.2201], ["Si", 0.625, 0.875, 0.2201], ["Si", 0.875, 0.625, 0.2201], ["Si", 0.0, 0.25, 0.1761], ["Si", 0.25, 0.0, 0.1761], ["Si", 0.0, 0.75, 0.1761], ["Si", 0.25, 0.5, 0.1761], ["Si", 0.5, 0.25, 0.1761], ["Si", 0.75, 0.0, 0.1761], ["Si", 0.5, 0.75, 0.1761], ["Si", 0.75, 0.5, 0.1761], ["Si", 0.125, 0.125, 0.132], ["Si", 0.375, 0.375, 0.132], ["Si", 0.125, 0.625, 0.132], ["Si", 0.375, 0.875, 0.132], ["Si", 0.625, 0.125, 0.132], ["Si", 0.875, 0.375, 0.132], ["Si", 0.625, 0.625, 0.132], ["Si", 0.875, 0.875, 0.132], ["Si", 0.9984, 0.0044, 0.0893], ["Si", 0.2508, 0.2547, 0.0854], ["Si", 0.0033, 0.4932, 0.0881], ["Si", 0.2541, 0.7514, 0.0895], ["Si", 0.5057, 0.9966, 0.0854], ["Si", 0.7493, 0.2474, 0.0847], ["Si", 0.4959, 0.4981, 0.0868], ["Si", 0.7493, 0.751, 0.0892], ["Si", 0.1267, 0.3826, 0.0377], ["Si", 0.3766, 0.1235, 0.0432], ["Si", 0.1299, 0.8808, 0.0491], ["Si", 0.3743, 0.6315, 0.0431], ["Si", 0.6145, 0.3695, 0.0414], ["Si", 0.882, 0.1215, 0.0397], ["Si", 0.6403, 0.8733, 0.0395], ["Si", 0.8711, 0.6174, 0.0489], ["Si", 0.0227, 0.2322, 0.994], ["Si", 0.2263, 0.0219, 0.0015], ["Si", 0.0075, 0.7429, 0.0122], ["Si", 0.2184, 0.551, 0.9971], ["Si", 0.5072, 0.2268, 0.994], ["Si", 0.8155, 0.9501, 0.996], ["Si", 0.5251, 0.7281, 0.9992], ["Si", 0.7271, 0.5174, 0.0035], ["O", 0.1503, 0.5946, 0.7611], ["O", 0.1468, 0.3098, 0.7531], ["O", 0.5947, 0.2966, 0.721], ["O", 0.4243, 0.4114, 0.8777], ["O", 0.5125, 0.2596, 0.6251], ["O", 0.3692, 0.8703, 0.454], ["O", 0.898, 0.9534, 0.6986], ["Al", 0.7714, 0.0764, 0.5984], ["O", 0.5157, 0.9329, 0.8181], ["O", 0.4207, 0.2158, 0.5385], ["O", 0.1616, 0.6531, 0.8901], ["Al", 0.4436, 0.0822, 0.8067], ["Al", 0.2331, 0.9811, 0.5989], ["O", 0.7394, 0.0166, 0.8631], ["O", 0.9007, 0.4845, 0.7051], ["O", 0.7212, 0.202, 0.4832], ["Al", 0.7909, 0.8736, 0.6629], ["O", 0.0213, 0.2934, 0.53], ["O", 0.7941, 0.9982, 0.9468], ["O", 0.0136, 0.4088, 0.8224], ["Ta", 0.9659, 0.377, 0.6637], ["Al", 0.3328, 0.7347, 0.6071], ["Al", 0.4756, 0.5213, 0.6198], ["Al", 0.2437, 0.1888, 0.7406], ["O", 0.9784, 0.8999, 0.8734], ["O", 0.7836, 0.7123, 0.6632], ["O", 0.3387, 0.8615, 0.8774], ["Al", 0.0172, 0.1257, 0.5363], ["O", 0.5559, 0.6775, 0.8135], ["Al", 0.4882, 0.15, 0.5818], ["O", 0.3824, 0.383, 0.4544], ["O", 0.3495, 0.1035, 0.6103], ["O", 0.8561, 0.0244, 0.7935], ["O", 0.0171, 0.5223, 0.4836], ["O", 0.976, 0.7773, 0.5443], ["O", 0.1657, 0.0891, 0.559], ["Ta", 0.2694, 0.5144, 0.8893], ["Al", 0.7786, 0.524, 0.9098], ["Ta", 0.5731, 0.7334, 0.6873], ["O", 0.1294, 0.4411, 0.6684], ["Al", 0.394, 0.8969, 0.9294], ["Ta", 0.9979, 0.315, 0.8848], ["Al", 0.6967, 0.6874, 0.786], ["O", 0.0027, 0.441, 0.6045], ["O", 0.8871, 0.8645, 0.4494], ["O", 0.6351, 0.8898, 0.6815], ["O", 0.4376, 0.7456, 0.7211], ["Al", 0.1974, 0.9347, 0.7568], ["O", 0.5963, 0.1281, 0.7899], ["Al", 0.293, 0.6769, 0.7423], ["Al", 0.8904, 0.8988, 0.7575], ["O", 0.2005, 0.8035, 0.7178], ["Al", 0.6868, 0.991, 0.8072], ["O", 0.9797, 0.16, 0.863], ["O", 0.1202, 0.5715, 0.5572], ["O", 0.3092, 0.0517, 0.7746], ["O", 0.5109, 0.9997, 0.913], ["O", 0.105, 0.9571, 0.6415], ["Al", 0.2628, 0.2183, 0.5418], ["Ta", 0.6577, 0.0773, 0.9187], ["Al", 0.9019, 0.0246, 0.8489], ["O", 0.1577, 0.3784, 0.8935], ["O", 0.4291, 0.2634, 0.951], ["O", 0.2349, 0.3269, 0.5888], ["O", 0.3521, 0.4303, 0.6469], ["O", 0.4896, 0.6838, 0.6345], ["Ta", 0.4225, 0.3851, 0.7096], ["O", 0.8705, 0.3683, 0.4498], ["Al", 0.1343, 0.7314, 0.5361], ["O", 0.5654, 0.534, 0.4833], ["O", 0.264, 0.4485, 0.8223], ["O", 0.5423, 0.4062, 0.8076], ["Ta", 0.1916, 0.4995, 0.614], ["O", 0.8122, 0.4759, 0.5369], ["Al", 0.0457, 0.7135, 0.7723], ["O", 0.3645, 0.5265, 0.732], ["O", 0.5742, 0.4887, 0.5752], ["Ta", 0.8117, 0.8204, 0.5488], ["Ta", 0.0066, 0.7321, 0.8796], ["Al", 0.1378, 0.4368, 0.786], ["O", 0.7857, 0.3146, 0.7881], ["O", 0.2169, 0.2368, 0.4881], ["O", 0.2947, 0.7862, 0.7894], ["O", 0.5581, 0.4606, 0.6686], ["O", 0.1927, 0.6739, 0.6391], ["O", 0.277, 0.9582, 0.9586], ["Al", 0.0273, 0.0521, 0.6821], ["Ta", 0.6551, 0.2918, 0.6615], ["O", 0.792, 0.4636, 0.9612], ["Ta", 0.9859, 0.4523, 0.5389], ["O", 0.9162, 0.7314, 0.739], ["O", 0.9177, 0.8397, 0.9852], ["O", 0.8494, 0.4071, 0.8762], ["O", 0.7203, 0.1367, 0.6487], ["Al", 0.8517, 0.4335, 0.8154], ["O", 0.3246, 0.8749, 0.637], ["O", 0.7927, 0.371, 0.6406], ["O", 0.6274, 0.6225, 0.988], ["O", 0.0537, 0.8799, 0.777], ["O", 0.3428, 0.5786, 0.587], ["O", 0.6262, 0.2297, 0.8934], ["O", 0.1061, 0.6519, 0.9853], ["O", 0.7634, 0.9538, 0.5184], ["O", 0.6715, 0.6411, 0.7298], ["O", 0.3848, 0.284, 0.7629], ["Al", 0.6356, 0.2874, 0.7804], ["O", 0.0079, 0.0453, 0.4877], ["O", 0.4054, 0.1975, 0.8462], ["O", 0.5321, 0.0179, 0.4859], ["O", 0.7921, 0.5731, 0.8018], ["O", 0.6336, 0.0965, 0.5672], ["O", 0.9011, 0.1194, 0.5733], ["O", 0.9965, 0.6801, 0.8246], ["O", 0.3946, 0.6272, 0.8621], ["Al", 0.3329, 0.26, 0.6319], ["O", 0.2358, 0.8233, 0.5678], ["Al", 0.3896, 0.3455, 0.8181], ["O", 0.1444, 0.0595, 0.7215], ["Al", 0.8282, 0.6272, 0.7089], ["Al", 0.5367, 0.5338, 0.8485], ["Ta", 0.6647, 0.564, 0.5329], ["O", 0.1902, 0.7254, 0.4842], ["O", 0.4669, 0.7771, 0.9548], ["Al", 0.6593, 0.0784, 0.51], ["Ta", 0.416, 0.787, 0.8321], ["O", 0.9866, 0.208, 0.6716], ["O", 0.6412, 0.5497, 0.8875], ["O", 0.7564, 0.7101, 0.4933], ["O", 0.6206, 0.1383, 0.9774], ["O", 0.2839, 0.5185, 0.9503], ["O", 0.6891, 0.7061, 0.5686], ["O", 0.9803, 0.2769, 0.9449], ["O", 0.126, 0.1253, 0.9855], ["Al", 0.1882, 0.8265, 0.6629], ["O", 0.7342, 0.8461, 0.7802], ["Al", 0.4691, 0.2652, 0.8967], ["O", 0.3209, 0.2403, 0.689], ["O", 0.8834, 0.6508, 0.9073], ["O", 0.798, 0.9121, 0.6063]]}, "structure_after_r2scan": {"lattice_angstrom": [[10.88, 0.0, 0.0], [0.0, 10.88, 0.0], [0.0, 0.0, 30.897]], "sites_fractional": [["Si", 0.9762, 0.9856, 0.4414], ["Si", 0.2756, 0.2796, 0.4423], ["Si", 0.9747, 0.4713, 0.4349], ["Si", 0.26, 0.7736, 0.4409], ["Si", 0.4726, 0.9719, 0.441], ["Si", 0.7673, 0.2651, 0.4383], ["Si", 0.4842, 0.4828, 0.439], ["Si", 0.779, 0.7647, 0.4405], ["Si", 0.1294, 0.3722, 0.3961], ["Si", 0.3741, 0.1257, 0.3994], ["Si", 0.1238, 0.8832, 0.3974], ["Si", 0.3714, 0.628, 0.3988], ["Si", 0.6238, 0.3734, 0.3961], ["Si", 0.8724, 0.1226, 0.3956], ["Si", 0.6235, 0.8694, 0.3993], ["Si", 0.8749, 0.6226, 0.3949], ["Si", 0.0011, 0.2474, 0.3522], ["Si", 0.2499, 0.0043, 0.3527], ["Si", 0.0028, 0.7523, 0.3527], ["Si", 0.2501, 0.5024, 0.3525], ["Si", 0.4988, 0.2467, 0.3527], ["Si", 0.7458, 0.997, 0.3528], ["Si", 0.5, 0.7471, 0.3531], ["Si", 0.7471, 0.4993, 0.3516], ["Si", 0.125, 0.125, 0.3081], ["Si", 0.375, 0.375, 0.3081], ["Si", 0.125, 0.625, 0.3081], ["Si", 0.375, 0.875, 0.3081], ["Si", 0.625, 0.125, 0.3081], ["Si", 0.875, 0.375, 0.3081], ["Si", 0.625, 0.625, 0.3081], ["Si", 0.875, 0.875, 0.3081], ["Si", 0.0, 0.0, 0.2641], ["Si", 0.25, 0.25, 0.2641], ["Si", 0.0, 0.5, 0.2641], ["Si", 0.25, 0.75, 0.2641], ["Si", 0.5, 0.0, 0.2641], ["Si", 0.75, 0.25, 0.2641], ["Si", 0.5, 0.5, 0.2641], ["Si", 0.75, 0.75, 0.2641], ["Si", 0.125, 0.375, 0.2201], ["Si", 0.375, 0.125, 0.2201], ["Si", 0.125, 0.875, 0.2201], ["Si", 0.375, 0.625, 0.2201], ["Si", 0.625, 0.375, 0.2201], ["Si", 0.875, 0.125, 0.2201], ["Si", 0.625, 0.875, 0.2201], ["Si", 0.875, 0.625, 0.2201], ["Si", 0.0, 0.25, 0.1761], ["Si", 0.25, 0.0, 0.1761], ["Si", 0.0, 0.75, 0.1761], ["Si", 0.25, 0.5, 0.1761], ["Si", 0.5, 0.25, 0.1761], ["Si", 0.75, 0.0, 0.1761], ["Si", 0.5, 0.75, 0.1761], ["Si", 0.75, 0.5, 0.1761], ["Si", 0.125, 0.125, 0.132], ["Si", 0.375, 0.375, 0.132], ["Si", 0.125, 0.625, 0.132], ["Si", 0.375, 0.875, 0.132], ["Si", 0.625, 0.125, 0.132], ["Si", 0.875, 0.375, 0.132], ["Si", 0.625, 0.625, 0.132], ["Si", 0.875, 0.875, 0.132], ["Si", 0.9979, 0.005, 0.0893], ["Si", 0.2501, 0.2548, 0.0856], ["Si", 0.0023, 0.4941, 0.0882], ["Si", 0.2534, 0.7518, 0.0897], ["Si", 0.5054, 0.9972, 0.0856], ["Si", 0.7481, 0.2473, 0.0848], ["Si", 0.4956, 0.4978, 0.0869], ["Si", 0.7485, 0.7515, 0.0893], ["Si", 0.1249, 0.3824, 0.0377], ["Si", 0.3747, 0.1229, 0.0431], ["Si", 0.1291, 0.8813, 0.0494], ["Si", 0.3733, 0.6313, 0.0433], ["Si", 0.614, 0.3694, 0.041], ["Si", 0.8799, 0.1218, 0.0396], ["Si", 0.6384, 0.874, 0.0393], ["Si", 0.8698, 0.6178, 0.0492], ["Si", 0.0222, 0.2308, 0.9949], ["Si", 0.2244, 0.0211, 0.0019], ["Si", 0.0054, 0.7445, 0.0132], ["Si", 0.2155, 0.5519, 0.9981], ["Si", 0.5032, 0.2287, 0.9946], ["Si", 0.8129, 0.9508, 0.9967], ["Si", 0.5239, 0.7274, 0.9998], ["Si", 0.7267, 0.5185, 0.0041], ["O", 0.1428, 0.5973, 0.7604], ["O", 0.1409, 0.3125, 0.7521], ["O", 0.5898, 0.2965, 0.7207], ["O", 0.4192, 0.4103, 0.877], ["O", 0.5062, 0.2616, 0.6243], ["O", 0.3685, 0.8706, 0.4556], ["O", 0.8908, 0.9527, 0.6968], ["Al", 0.7666, 0.0743, 0.5972], ["O", 0.5091, 0.9336, 0.8176], ["O", 0.4142, 0.2196, 0.5389], ["O", 0.1535, 0.6496, 0.8886], ["Al", 0.4368, 0.082, 0.806], ["Al", 0.2293, 0.9815, 0.5974], ["O", 0.7332, 0.0154, 0.8621], ["O", 0.8961, 0.4841, 0.7046], ["O", 0.7187, 0.2092, 0.4838], ["Al", 0.7833, 0.8715, 0.6611], ["O", 0.014, 0.2941, 0.5306], ["O", 0.7904, 0.9982, 0.9468], ["O", 0.0078, 0.4128, 0.8215], ["Ta", 0.9615, 0.3777, 0.6628], ["Al", 0.327, 0.7339, 0.6052], ["Al", 0.4696, 0.52, 0.6187], ["Al", 0.2365, 0.1908, 0.7398], ["O", 0.9753, 0.9038, 0.872], ["O", 0.7746, 0.7096, 0.6628], ["O", 0.3355, 0.8584, 0.8779], ["Al", 0.0123, 0.1264, 0.536], ["O", 0.5516, 0.6772, 0.8139], ["Al", 0.4834, 0.1508, 0.5809], ["O", 0.3805, 0.384, 0.455], ["O", 0.3457, 0.1032, 0.6102], ["O", 0.8494, 0.0243, 0.7923], ["O", 0.018, 0.5239, 0.4832], ["O", 0.97, 0.7772, 0.5439], ["O", 0.1621, 0.0918, 0.5587], ["Ta", 0.2632, 0.514, 0.8896], ["Al", 0.7736, 0.5267, 0.91], ["Ta", 0.5681, 0.731, 0.6861], ["O", 0.1244, 0.4425, 0.6679], ["Al", 0.391, 0.8937, 0.9302], ["Ta", 0.9926, 0.3149, 0.8856], ["Al", 0.6899, 0.6873, 0.7852], ["O", 0.9989, 0.4421, 0.6041], ["O", 0.8857, 0.866, 0.4509], ["O", 0.628, 0.888, 0.6802], ["O", 0.4344, 0.7445, 0.7208], ["Al", 0.1892, 0.9381, 0.7551], ["O", 0.5894, 0.1282, 0.789], ["Al", 0.2875, 0.6784, 0.7421], ["Al", 0.8824, 0.8995, 0.756], ["O", 0.201, 0.8081, 0.7168], ["Al", 0.6802, 0.9914, 0.8065], ["O", 0.972, 0.1626, 0.8619], ["O", 0.1131, 0.5744, 0.5574], ["O", 0.3011, 0.0526, 0.7739], ["O", 0.5074, 0.9963, 0.9136], ["O", 0.1029, 0.9579, 0.6409], ["Al", 0.2569, 0.2215, 0.5402], ["Ta", 0.6528, 0.0763, 0.9195], ["Al", 0.8946, 0.0267, 0.848], ["O", 0.1539, 0.3756, 0.8926], ["O", 0.4254, 0.2658, 0.9512], ["O", 0.229, 0.3283, 0.5888], ["O", 0.3465, 0.4306, 0.6466], ["O", 0.4817, 0.6818, 0.6339], ["Ta", 0.4157, 0.3856, 0.709], ["O", 0.8705, 0.3709, 0.4509], ["Al", 0.1274, 0.7326, 0.5341], ["O", 0.5583, 0.5375, 0.4831], ["O", 0.2586, 0.4486, 0.8211], ["O", 0.5347, 0.4071, 0.8064], ["Ta", 0.1848, 0.4999, 0.6127], ["O", 0.8077, 0.4824, 0.5372], ["Al", 0.0365, 0.7141, 0.7722], ["O", 0.3571, 0.5269, 0.7315], ["O", 0.5708, 0.4905, 0.5752], ["Ta", 0.805, 0.8209, 0.5452], ["Ta", 0.0008, 0.7363, 0.8795], ["Al", 0.1316, 0.4389, 0.7854], ["O", 0.778, 0.3151, 0.7897], ["O", 0.2112, 0.2412, 0.4872], ["O", 0.2891, 0.7826, 0.7898], ["O", 0.5516, 0.4606, 0.6685], ["O", 0.1905, 0.6734, 0.639], ["O", 0.2744, 0.9567, 0.9588], ["Al", 0.0206, 0.0523, 0.6802], ["Ta", 0.6491, 0.291, 0.6608], ["O", 0.7917, 0.4671, 0.9611], ["Ta", 0.9799, 0.454, 0.5371], ["O", 0.9078, 0.7315, 0.7384], ["O", 0.915, 0.8403, 0.9856], ["O", 0.8467, 0.4105, 0.8767], ["O", 0.7133, 0.1362, 0.6478], ["Al", 0.8465, 0.4348, 0.816], ["O", 0.3218, 0.8745, 0.635], ["O", 0.786, 0.3714, 0.6405], ["O", 0.6264, 0.6224, 0.988], ["O", 0.0467, 0.8801, 0.7748], ["O", 0.3371, 0.5772, 0.5858], ["O", 0.6199, 0.2273, 0.8929], ["O", 0.1042, 0.6531, 0.986], ["O", 0.7605, 0.9611, 0.5184], ["O", 0.6647, 0.6379, 0.7296], ["O", 0.3784, 0.2836, 0.7622], ["Al", 0.629, 0.2875, 0.7803], ["O", 0.0055, 0.0453, 0.488], ["O", 0.3992, 0.1972, 0.8456], ["O", 0.529, 0.0208, 0.4859], ["O", 0.787, 0.5736, 0.8008], ["O", 0.6294, 0.1, 0.5665], ["O", 0.9003, 0.1189, 0.575], ["O", 0.9883, 0.6852, 0.8245], ["O", 0.3896, 0.6257, 0.8618], ["Al", 0.3277, 0.2602, 0.6309], ["O", 0.2283, 0.8231, 0.5669], ["Al", 0.3827, 0.3454, 0.8177], ["O", 0.1356, 0.0627, 0.7206], ["Al", 0.8204, 0.625, 0.7087], ["Al", 0.5297, 0.5326, 0.8486], ["Ta", 0.6576, 0.5671, 0.532], ["O", 0.1887, 0.7253, 0.4834], ["O", 0.4636, 0.7735, 0.9551], ["Al", 0.6555, 0.0841, 0.5088], ["Ta", 0.411, 0.7858, 0.832], ["O", 0.9813, 0.2085, 0.67], ["O", 0.6367, 0.5479, 0.8868], ["O", 0.7513, 0.7137, 0.4921], ["O", 0.6156, 0.1389, 0.9772], ["O", 0.2778, 0.5192, 0.95], ["O", 0.6787, 0.712, 0.5666], ["O", 0.9772, 0.2759, 0.9453], ["O", 0.1258, 0.1254, 0.9851], ["Al", 0.1869, 0.8274, 0.6617], ["O", 0.7257, 0.8466, 0.7787], ["Al", 0.4638, 0.2646, 0.8968], ["O", 0.3135, 0.2419, 0.6882], ["O", 0.8744, 0.6563, 0.9055], ["O", 0.7902, 0.9109, 0.6053]]}, "definitions": "The barrier for holes is the channel's valence edge less the insulator's, and that for electrons is the insulator's conduction edge less the channel's. By our own rule, the glass's valence edge passes over one filled level for every 20 anions, which in oxides usually puts it 0.2 to 0.7 eV under the highest, and with nitrogen can put it further. Its conduction edge passes over up to as many empty levels that are spread over fewer than ten atoms.", "run_times": ["r²SCAN and HSE06 on the channel's crystal in our DFT code (8 atoms): 26 s on 16 vCPUs (Intel Xeon).", "melt, quench and vibrations of the glass with PET-MAD, 6 runs (112 atoms): 2,034 to 2,178 s each on 4 vCPUs (AMD EPYC).", "r²SCAN relaxation of the glass in our DFT code, 6 runs (112 atoms): 104 to 454 s each on 16 vCPUs (AMD EPYC, Intel Xeon).", "levels of the glass in our DFT code, once with HSE06 and twice with dielectric-dependent PBE0, 6 runs (112 atoms): 170 to 621 s each on 16 vCPUs (AMD EPYC, Intel Xeon).", "melt and quench of the insulator on the channel with PET-MAD, 10 runs (227 atoms): 922 to 2,918 s each on 16 vCPUs (AMD EPYC).", "r²SCAN relaxation of the stack in our DFT code, 10 runs (227 atoms): 101 to 297 s each on 16 vCPUs (AMD EPYC, Intel Xeon)."]}